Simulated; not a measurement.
{"formula": "BaNiSi3", "space_group": "I4mm", "property": "relaxed structure and formation energy", "method": {"name": "r²SCAN", "program": "dft", "known_error": "On alloys and other crystals with few anions or none in our tests, it missed measured formation enthalpies by 0.05 eV per atom and volumes by 1.5% on average. Its competing phases and elements may have used any of our builds. Put on one zero, their energies agreed within 0.13 meV per atom in nine of ten, but about one magnetic run in fifty ended in another state."}, "notes": ["A learned potential took the relaxation's first steps, and DFT finished it. No distortion of lower symmetry was looked for, except any that an order of spins or orbitals brings, so the crystal may be unstable against one.", "The hull is built from a list of measured and predicted phases of these elements, in the same method. Most of those were relaxed by a learned potential and then loosely by DFT, which in a few left the potential's cell as it was.", "In our tests the cohesive energies of 22 transition metals missed by 0.4 eV per atom on average, and a compound carries its elements' errors in proportion.", "The states at the Fermi level are averaged over about 0.1 eV.", "A label such as Si1 counts that element's sites, in the structure's order.", "The formation energy is relative to bcc Ba, ferromagnetic fcc Ni and diamond Si.", "Our list of phases has no other structure of this formula, so none was compared."], "values": {"formation_energy_eV_per_atom": -0.363, "energy_above_hull_meV_per_atom": 107, "cohesive_energy_eV_per_atom": 4.5, "band_gap_eV": 0.0, "states_at_fermi_level_per_eV_per_atom": 0.36, "unenhanced_sommerfeld_coefficient_mJ_per_K2_per_mol_of_atoms": 0.85, "density_g_per_cm3": 5.03, "volume_Å3_per_atom": 18.5, "magnetic_order": "none", "dimensions_of_bonding": 3, "is_polar": true, "nearest_neighbours_Å": {"Ni–Si": 2.36, "Si–Si": 2.59, "Ba–Si": 3.21}, "neighbours": {"Ba": "12 Si (4 at 3.21, 4 at 3.30 and 4 at 3.31 Å) and 4 Ni at 3.39 Å [1 more Si at 3.97 Å]", "Ni": "5 Si (4 at 2.36 and 1 at 2.60 Å) and 4 Ba at 3.39 Å", "Si1": "4 Si at 2.59 Å, 1 Ni at 2.60 Å and 4 Ba at 3.21 Å", "Si2": "2 Ni at 2.36 Å, 2 Si at 2.59 Å and 4 Ba (2 at 3.30 and 2 at 3.31 Å) [4 more Si at 3.03 Å]"}, "lowest_mixture_of_other_formulas": [{"formula": "BaNiSi2", "space_group": "Pmmn", "share_of_atoms": 0.4, "formation_energy_eV_per_atom": -0.57, "structure_is_from": "Alexandria"}, {"formula": "BaSi2", "space_group": "Pnma", "share_of_atoms": 0.3, "formation_energy_eV_per_atom": -0.456, "structure_is_from": "the Materials Project"}, {"formula": "NiSi2", "space_group": "Fm-3m", "share_of_atoms": 0.3, "formation_energy_eV_per_atom": -0.351, "structure_is_from": "the Materials Project"}], "energy_above_that_mixture_meV_per_atom": 107}, "structure": {"cell": {"a": 4.283, "c": 10.087}, "sites": [["Ba", "2a", 0, 0, 0], ["Ni", "2a", 0, 0, 0.349], ["Si", "2a", 0, 0, 0.6065], ["Si", "4b", 0, 0.5, 0.2505]], "relaxed_in": "r²SCAN", "before_relaxation": {"source": "a calculated one from the Alexandria database", "space_group": "I4mm", "cell": {"a": 4.307, "c": 10.125}, "sites": [["Ba", "2a", 0, 0, 0], ["Ni", "2a", 0, 0, 0.3502], ["Si", "2a", 0, 0, 0.6064], ["Si", "4b", 0, 0.5, 0.251]]}}, "notes_on_the_results": {"notes": ["The relaxed crystal is itself among the listed phases, one built by analogy with a form of BaPdSi₃.", "No lower state came from starting with parallel or opposed spins."]}, "run_times": {"relaxation_and_ground_state": ["The learned potential PET-OMat, first guess at the structure, which DFT may not use (5 atoms): 10 s on 4 vCPUs (Intel Xeon).", "r²SCAN single point, 11 runs: from 8 s (5 atoms, 400 k-points, light settings) to 25 s (10 atoms, 216 k-points, spin-polarised, light settings) on 4 vCPUs (Intel Xeon), summing to 2.3 min.", "r²SCAN single point (10 atoms, 256 k-points, spin-polarised, light settings): 16 s on 16 vCPUs (Intel Xeon).", "r²SCAN relaxation (5 atoms, 400 k-points, 6 steps): 16 s on 4 vCPUs (Intel Xeon).", "r²SCAN single point with band energies (5 atoms, 512 k-points, bands at 199 k-points): 22 s on 4 vCPUs (Intel Xeon).", "Together these used 17 vCPU-minutes."]}}